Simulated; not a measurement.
{"formula": "Zr5GaSn2", "space_group": "I4/mcm", "property": "relaxed structure and formation energy", "method": {"name": "r²SCAN", "program": "dft", "known_error": "On alloys and other crystals with few anions or none in our tests, it missed measured formation enthalpies by 0.05 eV per atom and volumes by 1.5% on average. Its competing phases and elements may have used any of our builds. Put on one zero, their energies agreed within 0.13 meV per atom in nine of ten, but about one magnetic run in fifty ended in another state."}, "notes": ["A learned potential took the relaxation's first steps, and DFT finished it. No distortion of lower symmetry was looked for, except any that an order of spins or orbitals brings, so the crystal may be unstable against one.", "The values with spin–orbit coupling rest on a further run, with no atom moved. All the others leave it out.", "The hull is built from a list of measured and predicted phases of these elements, in the same method. Most of those were relaxed by a learned potential and then loosely by DFT, which in a few left the potential's cell as it was.", "In our tests the cohesive energies of 22 transition metals missed by 0.4 eV per atom on average, and a compound carries its elements' errors in proportion.", "The states at the Fermi level are averaged over about 0.1 eV.", "A label such as Zr1 counts that element's sites, in the structure's order.", "The formation energy is relative to ω-Zr (lower in r²SCAN than its usual form), α-Ga and grey Sn.", "Our list of phases has no other structure of this formula, so none was compared.", "r²SCAN puts grey tin, the reference for Sn, about 0.1 eV per atom too far below white tin, the metal (against the real difference in Mehl et al., arXiv:2010.07168). So a metal's formation energy can be about 0.1 eV too high for each Sn atom, as our fit to measured intermetallics also finds, with a wide scatter. That changes its energy above the hull only where elemental Sn is a competing phase."], "values": {"formation_energy_eV_per_atom": -0.639, "energy_above_hull_meV_per_atom": 0, "cohesive_energy_eV_per_atom": 5.37, "band_gap_eV": 0.0, "states_at_fermi_level_per_eV_per_atom": 0.8, "unenhanced_sommerfeld_coefficient_mJ_per_K2_per_mol_of_atoms": 1.9, "density_g_per_cm3": 7.33, "volume_Å3_per_atom": 21.62, "magnetic_order": "none", "formation_energy_with_spin_orbit_eV_per_atom": -0.64, "band_gap_with_spin_orbit_eV": 0.0, "states_at_fermi_level_with_spin_orbit_per_eV_per_atom": 0.81, "dimensions_of_bonding": 3, "is_polar": false, "nearest_neighbours_Å": {"Ga–Ga": 2.76, "Zr–Zr": 2.76, "Zr–Ga": 2.89, "Zr–Sn": 2.94}, "neighbours": {"Zr1": "10 Zr (2 at 2.76 and 8 at 3.60 Å) and 4 Sn at 2.94 Å", "Zr2": "2 Ga at 2.89 Å, 4 Sn (1 at 2.96, 1 at 3.02 and 2 at 3.24 Å) and 9 Zr at 3.24 to 3.60 Å", "Ga": "2 Ga at 2.76 Å and 8 Zr at 2.89 Å", "Sn": "10 Zr at 2.94 to 3.24 Å"}, "shortest_distances_of_other_pairs_Å": {"Sn–Sn": 3.87}, "lowest_mixture_of_other_formulas": [{"formula": "Zr6GaSn2", "space_group": "P-62m", "share_of_atoms": 0.606, "formation_energy_eV_per_atom": -0.568, "structure_is_from": "OQMD"}, {"formula": "Zr5GaSn3", "space_group": "P6_3/mcm", "share_of_atoms": 0.346, "formation_energy_eV_per_atom": -0.725, "structure_is_from": "the Materials Project"}, {"formula": "Zr3Ga2", "space_group": "P4/mbm", "share_of_atoms": 0.048, "formation_energy_eV_per_atom": -0.619, "structure_is_from": "the Materials Project"}], "energy_above_that_mixture_meV_per_atom": -14}, "structure": {"cell": {"a": 11.198, "c": 5.517}, "sites": [["Zr", "4b", 0, 0.5, 0.25], ["Zr", "16k", 0.0763, 0.2131, 0], ["Ga", "4a", 0, 0, 0.25], ["Sn", "8h", 0.1641, 0.6641, 0]], "relaxed_in": "r²SCAN", "before_relaxation": {"source": "a guess, made by putting other elements into another crystal's structure, and relaxing or resizing it with learned potentials", "space_group": "I4/mcm", "cell": {"a": 11.228, "c": 5.505}, "sites": [["Zr", "4b", 0, 0.5, 0.25], ["Zr", "16k", 0.0761, 0.2136, 0], ["Ga", "4a", 0, 0, 0.25], ["Sn", "8h", 0.1642, 0.6642, 0]]}}, "notes_on_the_results": {"notes": ["The relaxed crystal is itself among the listed phases, one built by analogy with a form of Nb₅GaSn₂.", "No lower state came from starting with parallel or opposed spins."]}, "run_times": {"relaxation_and_ground_state": ["The learned potential PET-MAD, first guess at the structure, which DFT may not use (16 atoms): 12 s on 4 vCPUs (Intel Xeon).", "r²SCAN single point, 2 runs (16 atoms): 17 s (160 k-points, light settings) and 44 s (24 k-points, spin-polarised) on 4 vCPUs (Intel Xeon).", "r²SCAN single point, 14 runs: from 8 s (16 atoms, 320 k-points) to 53 s (32 atoms, 80 k-points, spin-polarised, light settings) on 16 vCPUs, summing to 5.8 min.", "r²SCAN relaxation (16 atoms, 160 k-points, 4 steps): 19 s on 16 vCPUs (Intel Xeon).", "r²SCAN single point with band energies (16 atoms, 160 k-points, bands at 82 k-points): 11 s on 16 vCPUs (AMD EPYC).", "r²SCAN single point with density of states (16 atoms, 81 k-points, 648-point k-mesh for the density of states): 13 s on 16 vCPUs (Intel Xeon).", "r²SCAN+SOC single point with density of states (16 atoms, 81 k-points, 648-point k-mesh for the density of states): 37 s on 16 vCPUs (Intel Xeon).", "Together these used 2.0 vCPU-hours."]}}